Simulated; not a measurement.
{"formula": "Ba3Si4P6", "space_group": "P2_1/m", "property": "effective masses", "method": {"name": "r²SCAN without spin–orbit coupling or phonons, as the bare bands' conductivity masses, averaged over each edge's carriers at 300 K", "program": "The DFT code and BoltzTraP2 26.3.1", "known_error": "In our tests against HSE06 with spin–orbit coupling, r²SCAN's mean masses were 8% off for the electrons of 12 semiconductors and 13% off for the holes of nine, which were mostly too light."}, "notes": ["A carrier's mass is the harmonic mean over directions.", "The distance to the next band is the least at one k-point, among the states within 0.1 eV of the edge.", "Coordinates of k are in the reciprocal axes of the conventional cell."], "structure": {"cell": {"a": 7.549, "b": 7.334, "c": 11.596, "beta": 99.35}, "sites": [["Ba", "2e", 0.0016, 0.25, 0.0065], ["Ba", "2e", 0.4123, 0.25, 0.6478], ["Ba", "2e", 0.9084, 0.25, 0.6373], ["Si", "2e", 0.3229, 0.25, 0.2974], ["Si", "2e", 0.8261, 0.25, 0.2973], ["Si", "4f", 0.4773, 0.5786, 0.9098], ["P", "2e", 0.1035, 0.25, 0.4129], ["P", "2e", 0.6032, 0.25, 0.4133], ["P", "4f", 0.2025, 0.5021, 0.8177], ["P", "4f", 0.2938, 0.0023, 0.1823]], "relaxed_in": "r²SCAN", "starting_structure": "a measured one from the Crystallography Open Database"}, "values": {"electron_mass_mₑ": 0.43, "electron_masses_by_direction_mₑ": {"along a": 0.18, "normal to the ab plane": 1.2, "along b": 1.6}, "electron_density_of_states_mass_mₑ": 0.7, "effective_density_of_conduction_states_at_300_K_per_cm3": 1.5e+19, "conduction_bottom_at": "zone-boundary point k = (0, 0, 0.5)", "distance_to_the_next_conduction_band_eV": 0.39, "hole_mass_mₑ": 0.58, "hole_masses_by_direction_mₑ": {"at 2° from c": 0.51, "along b": 0.53, "at 2° from the normal to the bc plane": 0.74}, "hole_density_of_states_mass_mₑ": 0.54, "effective_density_of_valence_states_at_300_K_per_cm3": 1e+19, "valence_top_at": "zone-boundary point k = (0, 0, 0.5)", "distance_to_the_next_valence_band_eV": 0.21}, "ground_state": {"method": "r²SCAN", "program": "dft", "energy_above_hull_meV_per_atom": 0, "magnetic_order": "none"}, "notes_on_the_results": {"notes": ["The remaining notes are on the crystal's structure and ground state.", "At its size, the gap in r²SCAN is typically 20 to 40% too narrow, by our tests, and can be under half the real one."]}, "run_times": {"this_property": ["r²SCAN single point with band energies, 6 runs (26 atoms, 36 k-points): from 12 s (bands at 32 k-points) to 80 s (bands at 263 k-points) on 16 vCPUs (AMD EPYC), summing to 4.8 min.", "BoltzTraP2, band interpolation and Boltzmann transport (26 atoms, 4 bands, 678 irreducible k-points): 17 s on 4 vCPUs (AMD EPYC).", "Together these used 77 vCPU-minutes."]}}